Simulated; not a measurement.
{"formula": "NdN", "space_group": "Fm-3m", "property": "a U for most anions' p and metals' d shells, and the gap", "method": {"name": "ACBN0, starting from the crystal as relaxed in r²SCAN", "program": "Octopus 16.4; Quantum ESPRESSO 7.5", "run_in": "PBEsol+U by ACBN0", "as_run": ["Octopus calculated a U, less its J, for each shell below, from its own orbitals and occupations by ACBN0, self-consistently in PBEsol, without spin or spin–orbit coupling and with no atom moved."], "by_quantity": ["band gap: PBEsol with ACBN0's U's"], "in_general": "ACBN0 gives most anions' p shells and most metals' filled or filling d shells a U, from their Hartree–Fock energy, self-consistently in PBEsol without spin–orbit coupling. Its orbitals aren't orthogonalised, which can change gaps by 1 eV. A magnet starts from its ground state's order, and its orbitals' states aren't searched. On 67 crystals, four magnetic, our tests missed measured gaps by 0.5 eV on average, and by up to 2.4. Octopus calculates the U's and the bands, and Quantum ESPRESSO checks the gap with the same U's. Our own scripts read the gaps from them.", "caveats": ["Our PAW files hold the 4f electrons of Nd in the core, as those of a trivalent ion, so its 4f moments and levels are left out unless a method treats that shell by name."]}, "notes": ["Octopus calculated a U, less its J, for each shell below, from its own orbitals and occupations by ACBN0, self-consistently in PBEsol, without spin or spin–orbit coupling and with no atom moved.", "Hubbard U: N 2p 5.54 eV. No other shell gets one. A state counts towards a U by its share on that shell, so the U is smaller, often by half, where the shell's band mixes with another.", "The band edges were sought on the k-mesh, and at the ground state's own edges and nearest valleys.", "The 4f electrons of Nd are held in the core, so their levels are left out of the gap.", "The pseudopotential of Nd was made with PBE."], "values": {"band_gap_by_ACBN0_in_eV": 0.6, "mean_U_of_the_most_electronegative_anion's_p_shell_by_ACBN0_in_eV": 5.5}, "structure": {"cell": {"a": 5.156}, "sites": [["Nd", "4a", 0, 0, 0], ["N", "4b", 0.5, 0.5, 0.5]], "relaxed_in": "r²SCAN", "starting_structure": "a measured one from the Crystallography Open Database"}, "notes_on_the_results": {"notes": ["Band gap: those U's give 0.60 eV (Quantum ESPRESSO, which checks it, gives 0.64 eV). It is indirect, and the least direct one is 0.82 eV. In plain PBEsol, on the same structure, there is no gap."]}, "run_times": {"this_calculation": ["Octopus, PBEsol ACBN0 self-consistent DFT+U ground state with a second run without U (2 atoms, 4×4×4 k-mesh, 22×22×22 real-space grid): 58 s on 16 vCPUs (AMD EPYC)."]}}